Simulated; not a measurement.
{"formula": "Cu2HgSiSe2S2", "space_group": "Fmm2", "property": "point defect", "of": {"defect": "Li on Hg's site"}, "method": {"name": "HSE06 supercell at one k-point, with the atoms held where r²SCAN left them after a search in PBEsol, and corrected for its size", "program": "VASP 6.6.1, with our DFT code for the band gap and the permittivities, and pydefect 0.10.1 for the correction"}, "notes": ["Charges from +1 to −1 were calculated, in a supercell of 48 atoms whose images lie 10.3 Å apart. There, at one mean-value k-point, away from Γ, VASP relaxed eight defect structures with PBEsol, and then, with r²SCAN, the best at each charge that the defect held. A relaxation stops, often at its first step in the second functional, once it is predicted to gain under 4 meV more in the first or 8 meV in the second, and that gain is counted. One that runs out of steps may have up to 50 meV left. The size correction (after Kumagai and Oba) uses a static permittivity of 10.9 to 17.2 by axis, from our DFT code's perturbation theory with r²SCAN. That functional gives this crystal a direct gap of only 0.53 eV, so the permittivity is a rough one, from a coarse k-mesh that avoids the points of high symmetry.", "Only the nearest neighbours are listed, so longer bonds may be left out.", "A shallow level's depth isn't the hybrid's own, since the model takes its mass and permittivity from the study in r²SCAN.", "The remaining notes are on the crystal's structure and ground state.", "r²SCAN puts Cu's and Ag's filled d levels too high, so such a compound's gap is typically 0.6 to 1.1 eV too narrow, and can close."], "caution": "Some of these results are doubtful; see the notes after them.", "structure": {"cell": {"a": 7.92, "b": 7.962, "c": 10.574}, "sites": [["Cu", "8b", 0.25, 0.25, 0], ["Hg", "4a", 0, 0, 0.2376], ["Si", "4a", 0, 0, 0.7272], ["Se", "8c", 0, 0.2195, 0.8681], ["S", "8d", 0.2167, 0, 0.6043]], "relaxed_in": "r²SCAN", "starting_structure": "a calculated one from the Open Quantum Materials Database"}, "values": {"host_band_gap_eV": 1.32, "stable_charges": [0, -1], "transition_levels": [{"charges": "0/-1", "above_valence_band_eV": 0.04, "below_conduction_band_eV": 1.28, "kind": "shallow acceptor"}]}, "ground_state": {"method": "r²SCAN", "program": "our DFT code", "energy_above_hull_meV_per_atom": 23, "magnetic_order": "none"}, "notes_on_the_results": {"notes": ["VASP then ran HSE06 on two of the defect's structures and on the perfect cell, with the atoms held. Those are the states that were stable in r²SCAN or might become so, and the hybrid hasn't tested any other charge. The valence-band top is the perfect cell's highest level, moved by r²SCAN's step from its k-point to the true top, and the gap of 1.3 eV is HSE06's by our DFT code. These values leave out spin–orbit coupling, which hardly changes the ground state's gap.", "As the Fermi level rises through the gap, the defect's charge goes from 0 to −1. (0/−1) is shallow: no deeper state of its hole was found, and a hydrogen-like model with a calculated band mass of 0.54 free-electron masses binds it by roughly 0.038 eV. No positive state was found to be stable in the gap.", "Counting from the valence-band top, the study from r²SCAN's energies, in the same gap, has (0/−1) shallow, about 0.038 eV from the valence-band top by a hydrogen-like model.", "At a charge of −1, it has 2 S at 2.51 Å and 2 Se at 2.57 Å, where Hg had 2 Se at 2.63 Å and 2 S at 2.65 Å.", "In HSE06 some of the charge is in a band at a charge of 0, so that state is left out.", "These further numbers aren't settled. A state at a charge of 0 isn't counted, since some of the charge is in a band. If it is counted, then by HSE06's own states, at 0 and −1, (0/−1) lies 0.13 eV above the valence-band top. The energy of so spread a hole depends on the cell. At its one k-point, the perfect crystal's highest filled level lies 0.20 eV below the valence-band top, and the hole gains up to 0.13 eV by exchange with itself."], "on_the_method": {"known_error": "Only two deep acceptors' levels were checked, which were 0.06 and 0.13 eV deeper than measured."}}, "run_times": {"this_property": ["Our DFT code, r²SCAN single point (8 atoms, 4×4×4 k-mesh): 5 s on 4 vCPUs (AMD EPYC).", "Our DFT code, HSE06 single point with band energies (8 atoms, 5×5×5 k-mesh, bands at 2 k-points): 83 s on 16 vCPUs (AMD EPYC).", "Our DFT code, r²SCAN single point with band energies (8 atoms, 5×5×5 k-mesh, bands at 4 k-points): 11 s on 4 vCPUs (AMD EPYC).", "Our DFT code, r²SCAN DFPT permittivity and Born charges with their ground state (8 atoms, 4×4×4 k-mesh): 7.1 min on 4 vCPUs (AMD EPYC).", "Our DFT code, r²SCAN DFPT Γ-point phonons with their ground state (8 atoms, 4×4×4 k-mesh): 27 s on 16 vCPUs (AMD EPYC).", "pydefect, finite-size charge corrections, 8 runs: 2 to 3 s each on 4 vCPUs (AMD EPYC), summing to 19 s.", "Its runs, timed or not, include those on the perfect crystal, and the semilocal search for the defect's structures."]}}